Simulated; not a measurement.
{"formula": "AlOCl", "space_group": "Pca2_1", "property": "refractive index and optical absorption", "method": {"name": "r²SCAN+rVV10 by independent particles, moved to HSE06's gap, without excitons, local fields, phonons or spin–orbit coupling", "program": "dft", "known_error": "In our tests on 54 crystals with direct gaps over 1.2 eV, it missed the refractive index measured below the gap by 3% on average, while Abbe numbers were about a quarter too high, and absorption near the edge was often only half the measured."}, "notes": ["Local fields would lower the index and the absorption most for light polarised perpendicular to its layers. In our tests on four layered semiconductors, that index less the one within the layers was 0.2 to 0.6 too high, so a large birefringence may be half the real one, and a small one many times too small or of the wrong sign.", "The remaining notes are on the crystal's structure and ground state.", "The gap in r²SCAN+rVV10 is typically 20 to 30% too narrow, by our tests."], "values": {"refractive_index_at_long_wavelengths": 1.63, "electronic_permittivity": 2.64, "refractive_index_at_589_nm": 1.64, "refractive_index_at_589_nm_by_polarisation": {"along a": 1.61, "along b": 1.69, "along c": 1.62}, "birefringence_at_long_wavelengths": 0.074, "birefringence_at_589_nm": 0.079, "abbe_number": 55, "onset_of_direct_absorption_at_1_per_μm_eV": 5.83, "onset_above_band_gap_eV": 0.21, "onset_of_direct_absorption_at_10_per_μm_eV": 7.68, "direct_absorption_at_589_nm_per_μm": 0, "efficiency_of_an_ideal_solar_cell_0.5_μm_thick_by_direct_absorption_percent": 0.0}, "structure": {"cell": {"a": 5.491, "b": 8.154, "c": 4.918}, "sites": [["Al", "4a", 0.0884, 0.0986, 0], ["O", "4a", 0.1266, 0.0405, 0.3472], ["Cl", "4a", 0.006, 0.6637, 0.3947]], "relaxed_in": "r²SCAN+rVV10", "starting_structure": "a calculated one from the Materials Cloud three-dimensional crystals database, as copied in the data set Massive Atomic Diversity"}, "ground_state": {"method": "r²SCAN+rVV10", "program": "dft", "energy_above_hull_meV_per_atom": 40, "magnetic_order": "none"}, "notes_on_the_results": {"notes": ["Every transition is moved up by 0.85 eV, which makes the least direct gap 5.62 eV, as in HSE06. That is also its band gap.", "The transition across r²SCAN+rVV10's least direct gap, at Γ, is weak: its Kane energy 2|p|²/m is 0.86 eV, as a mean over polarisations (2.6 along a, 0.00 along b and 0.00 along c). The first transition at that point whose mean Kane energy is 1 eV or more lies 0.22 eV higher.", "Some polarisation reaches 1 per μm at 5.65 eV, and at 6.18 eV all of them do, a spread of 0.52 eV. By axis, it is first reached at 5.65 eV along a, 6.18 eV along b and 5.86 eV along c.", "Up to 13 eV, the mean ε₂, smoothed by 0.1 eV, has peaks of 3.6 at 9.5 eV and 3.9 at 11.4 eV.", "The onsets share the error of HSE06's gap. In our tests on crystals other than halides to which it gave 4 to 6 eV, HSE06 missed 14 measured band gaps by 0.4 eV on average, nearly always too narrow, and 28 edges of absorption by as much, either way.", "The remaining notes are on the crystal's structure and ground state.", "Another structure of this formula, one from the Materials Project in space group Pmmn, lies 35 meV per atom below the crystal."]}, "run_times": {"this_property": ["HSE06 single point with band energies (12 atoms, 24 k-points, bands at 3 k-points): 16 s on 16 vCPUs (AMD EPYC).", "r²SCAN+rVV10 single point with independent-particle optics, 2 runs (12 atoms, 90 k-points): 30 s (1 k-point for the optics, 27 empty bands) and 2.0 min (44 empty bands, k·p interpolation between the k-points) on 4 vCPUs (AMD EPYC).", "Together these used 14 vCPU-minutes."]}}